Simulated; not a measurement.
{"formula": "K2SrTiO4", "space_group": "Pmn2_1", "property": "refractive index and optical absorption", "method": {"name": "r²SCAN by independent particles, moved to HSE06's gap, without excitons, local fields, phonons or spin–orbit coupling", "program": "dft", "known_error": "In our tests on 54 crystals with direct gaps over 1.2 eV, it missed the refractive index measured below the gap by 3% on average, while Abbe numbers were about a quarter too high, and absorption near the edge was often only half the measured."}, "notes": ["The onsets share the error of HSE06's gap. In our tests on 35 oxides of early transition metals to which it gave over 4 eV, HSE06's gap was always wider than the measured one, mostly an edge of absorption, by 1.0 eV on average.", "The remaining notes are on the crystal's structure and ground state.", "In a wide-gap oxide of Ti, V, Nb, Ta, Mo or W, the gap in r²SCAN is typically 0 to 15% below the measured edge of absorption, by our tests."], "values": {"refractive_index_at_long_wavelengths": 1.69, "electronic_permittivity": 2.87, "refractive_index_at_589_nm": 1.72, "refractive_index_at_589_nm_by_polarisation": {"along a": 1.73, "along b": 1.71, "along c": 1.72}, "birefringence_at_long_wavelengths": 0.016, "birefringence_at_589_nm": 0.018, "abbe_number": 36, "onset_of_direct_absorption_at_1_per_μm_eV": 5.77, "onset_above_band_gap_eV": 0.89, "onset_of_direct_absorption_at_10_per_μm_eV": 6.38, "direct_absorption_at_589_nm_per_μm": 0, "efficiency_of_an_ideal_solar_cell_0.5_μm_thick_by_direct_absorption_percent": 0.0}, "structure": {"cell": {"a": 7.249, "b": 7.293, "c": 5.872}, "sites": [["K", "4b", 0.2366, 0.1541, 0], ["Sr", "2a", 0, 0.3787, 0.4871], ["Ti", "2a", 0, 0.6713, 0.9731], ["O", "2a", 0, 0.4342, 0.0766], ["O", "2a", 0, 0.664, 0.6658], ["O", "4b", 0.2135, 0.7913, 0.0546]], "relaxed_in": "r²SCAN", "starting_structure": "a calculated one from the Alexandria database"}, "ground_state": {"method": "r²SCAN", "program": "dft", "energy_above_hull_meV_per_atom": 60, "magnetic_order": "none"}, "notes_on_the_results": {"notes": ["Every transition is moved up by 0.99 eV, which makes the least direct gap 4.89 eV, as in HSE06. That is also its band gap.", "The transition across r²SCAN's least direct gap, at Γ, is forbidden or nearly so: its Kane energy 2|p|²/m is under 0.01 eV. The first transition at that point whose mean Kane energy is 1 eV or more lies 1.65 eV higher.", "Direct absorption that is under 1 per μm, but can still matter in a thick piece, begins at the least direct gap of 4.89 eV.", "Some polarisation reaches 1 per μm at 5.70 eV, and at 5.82 eV all of them do, a spread of 0.12 eV. By axis, it is first reached at 5.70 eV along a, 5.82 eV along b and 5.76 eV along c.", "Up to 12 eV, the mean ε₂, smoothed by 0.1 eV, has peaks of 5.0 at 6.9 eV, 4.2 at 7.7 eV, 4.3 at 8.4 eV and 2.1 at 10.4 eV."]}, "run_times": {"this_property": ["HSE06 single point with band energies (16 atoms, 16 k-points, bands at 2 k-points): 28 s on 16 vCPUs (Intel Xeon).", "r²SCAN single point with independent-particle optics (16 atoms, 54 k-points, 145 bands, k·p interpolation between the k-points): 1.8 min on 4 vCPUs (Intel Xeon).", "r²SCAN single point with independent-particle optics (16 atoms, 54 k-points, 1 k-point for the optics, 53 empty bands): 48 s on 4 vCPUs (Intel Xeon).", "Together these used 18 vCPU-minutes."]}}